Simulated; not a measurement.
{"formula": "Li2AlBS4", "space_group": "I-4", "property": "refractive index and optical absorption", "method": {"name": "r²SCAN by independent particles, moved to HSE06's gap, without excitons, local fields, phonons or spin–orbit coupling", "program": "dft", "known_error": "In our tests on 54 crystals with direct gaps over 1.2 eV, it missed the refractive index measured below the gap by 3% on average, while Abbe numbers were about a quarter too high, and absorption near the edge was often only half the measured."}, "notes": ["The remaining notes are on the crystal's structure and ground state.", "The gap in r²SCAN is typically 20 to 30% too narrow, by our tests."], "structure": {"cell": {"a": 5.476, "c": 9.263}, "sites": [["Li", "2a", 0, 0, 0], ["Li", "2c", 0, 0.5, 0.25], ["Al", "2b", 0, 0, 0.5], ["B", "2d", 0, 0.5, 0.75], ["S", "8g", 0.1991, 0.2817, 0.6336]], "relaxed_in": "r²SCAN", "starting_structure": "a calculated one from the Alexandria database"}, "values": {"refractive_index_at_long_wavelengths": 2.14, "electronic_permittivity": 4.57, "refractive_index_at_589_nm": 2.2, "refractive_index_at_589_nm_by_polarisation": {"across c": 2.2, "along c": 2.21}, "birefringence_at_long_wavelengths": 0.009, "birefringence_at_589_nm": 0.013, "abbe_number": 26, "onset_of_direct_absorption_at_1_per_μm_eV": 4.76, "onset_above_band_gap_eV": 0.69, "onset_of_direct_absorption_at_10_per_μm_eV": 5.36, "direct_absorption_at_589_nm_per_μm": 0, "efficiency_of_an_ideal_solar_cell_0.5_μm_thick_by_direct_absorption_percent": 0.0}, "ground_state": {"method": "r²SCAN", "program": "dft", "energy_above_hull_meV_per_atom": 28, "magnetic_order": "none"}, "notes_on_the_results": {"notes": ["Every transition is moved up by 0.57 eV, which makes the least direct gap 4.07 eV, as in HSE06. That is also its band gap.", "The transition across r²SCAN's least direct gap, at Γ, is forbidden or nearly so: its Kane energy 2|p|²/m is under 0.01 eV. The first transition at that point whose mean Kane energy is 1 eV or more lies 1.36 eV higher.", "Direct absorption that is under 1 per μm, but can still matter in a thick piece, begins at the least direct gap of 4.07 eV.", "Some polarisation reaches 1 per μm at 4.73 eV, and at 4.82 eV all of them do, a spread of 0.09 eV. By axis, it is first reached at 4.82 eV across c and 4.73 eV along c.", "Up to 11 eV, the mean ε₂, smoothed by 0.1 eV, has peaks of 11 at 6.8 eV and 9.2 at 7.7 eV.", "The onsets share the error of HSE06's gap. In our tests on crystals other than halides to which it gave 4 to 6 eV, HSE06 missed 14 measured band gaps by 0.4 eV on average, nearly always too narrow, and 28 edges of absorption by as much, either way."]}, "run_times": {"this_property": ["HSE06 single point with band energies (8 atoms, 32 k-points, bands at 4 k-points): 7 s on 16 vCPUs (Intel Xeon).", "r²SCAN single point with independent-particle optics (8 atoms, 5×5×5 k-mesh, 47 bands, k·p interpolation between the k-points): 27 s on 4 vCPUs (Intel Xeon).", "r²SCAN single point with independent-particle optics (8 atoms, 5×5×5 k-mesh, 1 k-point for the optics, 15 empty bands): 10 s on 4 vCPUs (Intel Xeon).", "Together these used 4.3 vCPU-minutes."]}}